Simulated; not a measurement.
{"formula": "LaYB12", "space_group": "P4/mmm", "property": "electric field gradients and quadrupole couplings", "method": {"name": "r²SCAN", "program": "dft", "known_error": "In our tests on 74 crystals, 83 quadrupole couplings of various elements lay typically 10% from the measured ones, and within 25% four times in five, though small ones can be far off."}, "notes": ["The gradients are for atoms at rest. Vzz is the tensor's principal value of largest size. A coupling is the size of eQVzz/h, for the isotope's tabulated quadrupole moment Q (Stone, IAEA, INDC(NDS)-0833, 2021). A site's number counts its element's sites in the structure's order."], "caution": "Some of these results are doubtful; see the notes after them.", "values": {"sites": {"La": {"Vzz_1e21_V_per_m2": null}, "Y": {"Vzz_1e21_V_per_m2": null}, "B1": {"Vzz_1e21_V_per_m2": -0.96, "asymmetry": 0.0, "Vzz_axis": "along c (towards a neighbouring B)", "isotope": "11B", "quadrupole_coupling_size_MHz": 0.944, "highest_NQR_line_MHz": 0.472}, "B2": {"Vzz_1e21_V_per_m2": -1.24, "asymmetry": 0.0, "Vzz_axis": "along c (towards a neighbouring B)", "isotope": "11B", "quadrupole_coupling_size_MHz": 1.22, "highest_NQR_line_MHz": 0.609}, "B3": {"Vzz_1e21_V_per_m2": -1.1, "asymmetry": 0.01, "Vzz_axis": "at right angles to c (towards a neighbouring B)", "isotope": "11B", "quadrupole_coupling_size_MHz": 1.08, "highest_NQR_line_MHz": 0.54}}}, "structure": {"cell": {"a": 4.122, "c": 8.24}, "sites": [["La", "1a", 0, 0, 0], ["Y", "1b", 0, 0, 0.5], ["B", "2h", 0.5, 0.5, 0.101], ["B", "2h", 0.5, 0.5, 0.4015], ["B", "8t", 0.1995, 0.5, 0.2527]], "relaxed_in": "r²SCAN", "starting_structure": "a calculated one from the Alexandria database"}, "ground_state": {"method": "r²SCAN", "program": "dft", "energy_above_hull_meV_per_atom": 8, "magnetic_order": "none"}, "notes_on_the_results": {"notes": ["In 10²¹ V/m², Vzz comes out as +0.51 (asymmetry 0.00) at La and −0.25 (asymmetry 0.00) at Y. That isn't given as a value, since it changes much with the k-points.", "By Löwdin's projections, B1's p orbital along the axis of Vzz holds 0.91 electrons, and the two across it 0.79 each on average; B2's p orbital along the axis of Vzz holds 0.94 electrons, and the two across it 0.80 each on average; B3's p orbital along the axis of Vzz holds 0.92 electrons, and the two across it 0.79 each on average. These counts move charge from anions to cations, so they compare only between sites with like neighbours, and to about 0.03 electron. In our tests an imbalance of under 0.2 electron followed the gradient poorly."]}, "run_times": {"this_property": ["r²SCAN single point with electric field gradients (14 atoms, 1,280 k-points): 5 s on 16 vCPUs (AMD EPYC).", "r²SCAN single point with electric field gradients (14 atoms, 576 k-points): 11 s on 4 vCPUs (AMD EPYC).", "r²SCAN single point (14 atoms, 576 k-points): 12 s on 4 vCPUs (AMD EPYC).", "Together these used 2.9 vCPU-minutes."]}}